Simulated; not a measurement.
{"formula": "MnRhTaO6", "space_group": "P4_2nm", "property": "Bader charges", "method": {"name": "r²SCAN+U (U = 1.7 eV on Mn), with Bader's analysis of the density", "program": "our DFT code", "known_error": "In our tests on over 100 crystals, our DFT code's and VASP's mean charges of an element differed by 0.01 e in the median, and by about 0.3 e at most, in perchlorates, where our DFT code's match a calculation with all the electrons."}, "notes": ["A Bader charge is not an oxidation state: in a salt it's usually smaller, and in an alloy it also counts how the atoms share the space.", "Our own script averages the atoms' charges, and gives any maximum of the density on a bond between two like atoms of a non-metal or metalloid to those atoms.", "The values leave out spin–orbit coupling.", "The remaining notes are on the crystal's structure and ground state.", "In our tests on oxides, the gap in r²SCAN with a U missed measured ones by 0.5 eV on average, and was about as often too wide as too narrow.", "r²SCAN+U can choose the wrong magnetic order, or give one to a crystal that really has none."], "values": {"mean_charges_e": {"Mn": 2.05, "Rh": 1.5, "Ta": 3.02, "O": -1.1}, "mean_basin_volumes_Å3": {"Mn": 6.7, "Rh": 11.5, "Ta": 9.0, "O": 11.3}}, "structure": {"cell": {"a": 4.61, "c": 8.92}, "sites": [["Mn", "2a", 0, 0, 0], ["Rh", "2a", 0, 0, 0.3366], ["Ta", "2a", 0, 0, 0.6613], ["O", "4c", 0.1928, 0.1928, 0.1602], ["O", "4c", 0.1896, 0.1896, 0.8365], ["O", "4c", 0.2099, 0.2099, 0.5064]], "relaxed_in": "r²SCAN+U (U = 1.7 eV on Mn)", "starting_structure": "a calculated one from the Alexandria database"}, "ground_state": {"method": "r²SCAN+U", "program": "our DFT code", "energy_above_hull_meV_per_atom": 22, "magnetic_order": "antiferromagnetic"}, "run_times": {"this_property": ["Our DFT code, r²SCAN+U single point with Bader charges (36 atoms, 96 k-points, spin-polarised): 2.0 min on 16 vCPUs (Intel Xeon)."]}}